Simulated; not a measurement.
{"step": "Ni(dmap)2* → Ni(CH3N(CH3)CH2C(CH3)O)(dmap)* + H*", "abbreviations": {"dmap": "1-dimethylamino-2-propoxide, C5H12NO"}, "face": "NiSi(010)", "about": "Part of a network of reactions for the thermal atomic layer deposition of NiSi on itself. The slab was cut from the crystal at rev-vdW-DF2's lattice (a = 5.156, b = 3.364, c = 5.600 Å), and is 6.7 Å thick, with its lowest 40% of atoms held and Ni and Si outermost. In rev-vdW-DF2 its surface energy is 16% above that of the lowest face that was tried, (111), at chemical potentials midway between those of the film's equilibria with its two neighbouring solids. In rev-vdW-DF2's tests of this slab with Cl, CO and an adatom, a finer k-mesh than the energies' moved an energy of adsorption by up to 0.01 eV (0.9%), a wider cell (where the site was the same) by 0.05 eV (3.9%), and more held layers by 0.03 eV (2.3%), where the percentages are of those energies' mean size. Large adsorbates in the wide cell also shift the top atoms sideways, by up to 0.5 Å, which those tests don't cover. ", "method": "Plane-wave PAW DFT in our DFT code. rev-vdW-DF2 made the structures and vibrations, from starts that learned potentials proposed, and r²SCAN+rVV10, optB88-vdW and RPBE are single points on those structures. optB88-vdW is close kin to rev-vdW-DF2, so their agreement shows little, and RPBE has no dispersion, so it binds large fragments too weakly. A star marks what is adsorbed. Each fragment is alone in its cell on a clean face, where a film that grows is crowded and rough. Energies are electronic, with no zero-point energy unless they say so. The slab is Ni60Si60, with its lowest 48 atoms held, in a cell of 1.73 nm² by 25 Å, with a dipole correction. Its k-mesh is 2×2 shifted for structures and 3×3 shifted for energies, which are extrapolated from a Gaussian smearing of 0.2 eV. Each energy had a search for lower electronic states. rev-vdW-DF2's also tested for a magnet, and the other methods have spin only where it found one. Wavenumbers are with the slab held still, so by the reduced mass the stretch of a bond to one of its atoms is too low, by up to about half where that atom is much the lighter. Reactants and products are each at their lowest found, and apart, from runs that aren't among those timed here. For a metal complex that any cycle doses, a whole silane, H2, O2, O3 and N2O, that is only among the forms in which it lands from the gas. Free molecules and solids were relaxed in rev-vdW-DF2 too, in cells and meshes of their own, and each method has one cutoff for them and the slab. Atoms count as bonded within 1.22 times the sum of their covalent radii plus 0.1 Å, and hollows of different stacking aren't told apart.", "search": "The learned potential PET-MAD began 18 scans and 40 guesses with the bonds half made, and refined the lowest, which it also tried at 24 other places. Another learned potential climbed from 32 copies of the lowest tops. DFT tried 4 of the lowest paths, and a lower one may exist. Moves between sites and conformers are taken to be faster than the step. One calculator jumped between all these structures, which is the likely cause of any warning on its trajectory's energy.", "known_errors": ["Against 15 barriers of small molecules on Ru, Rh, Ir and NiAl, derived from measurements (three are those of functionals that match molecular beams, one of them RPBE), the mean absolute error was 0.41 eV (46% of the mean size) in rev-vdW-DF2, 0.50 (55%) in r²SCAN+rVV10, 0.35 (39%) in optB88-vdW and 0.16 (18%) in RPBE. On average rev-vdW-DF2 put the 7 from the gas 0.56 eV (77%) too low, the 5 splittings on the surface 0.29 eV (31%) too low and the 3 recombinations 0.28 eV (22%) too high. In rev-vdW-DF2, 29 differences between them of over 0.2 eV (0.87 on average) were 58% off, and 86% had the right sign. So rev-vdW-DF2 missed our pass mark (0.2 eV and 25%, with differences under 50% off and 85% right in sign). RPBE met it. Trends between faces are barely tested. No measured case had a halogen, a precursor or a large ligand, or was on Mo or a silicide.", "In all 26 whole reactions that were checked against tabulated enthalpies (of metal halides, carbonyls and RuO₄), all four methods put the way from the gaseous precursor to the film too far uphill, by a mean 1.6 to 1.9 eV a molecule (47% to 57% of the mean size). Their spread doesn't show this error, and how it's shared among the steps is unknown.", "A random 162 steps were searched again on PET-MAD alone, about three times as hard and from another seed. In rev-vdW-DF2 its top was over 0.1 eV lower (about 14% of a typical barrier) in 24, and that much higher in 11. Only 10 of the lower ones were converged saddles that lead to the products, and those were at most 0.5 eV lower.", "As a test of the program alone, VASP made r²SCAN+rVV10 single points on the same structures for 1099 steps of smaller fragments without spin. Its barriers differed from our DFT code's by a mean 0.004 eV (0.6% of their mean size), and by at most 0.03."], "outcome": "The top is a saddle that was converged on DFT's forces, with a negative curvature along its mode. DFT relaxations from its two sides gave the structures before and after it. Those could stop at 0.05 eV/Å, so either may be a shelf and no true minimum.", "top_above_the_reactants_eV": {"rev-vdW-DF2": 1.45, "r²SCAN+rVV10": 1.49, "optB88-vdW": 1.43, "RPBE": 1.32, "range": "0.17 eV, 12% of their mean size (0.06 eV without RPBE)"}, "top_above_the_free_molecule_eV": {"rev-vdW-DF2": -2.22, "r²SCAN+rVV10": -2.52, "optB88-vdW": -2.39, "RPBE": -0.26, "range": "2.26 eV, 122% of their mean size (0.30 eV without RPBE)", "signs": "agree"}, "reaction_energy_eV": {"rev-vdW-DF2": -0.24, "r²SCAN+rVV10": -0.38, "optB88-vdW": -0.17, "signs": "agree"}, "rates": {"about": "By transition-state theory, at kT/h over the highest in free energy of the top and the two sides, with no tunnelling, diffusion or count of equivalent paths. Where two fragments meet, a constant is per site, and is to be multiplied by both coverages. The adsorbate's atoms vibrate harmonically on a rigid slab, with imaginary modes and those under 50 cm⁻¹ raised to that, which understates the entropy of what is loosely bound.", "°C": [200, 300, 400], "forward": {"rev-vdW-DF2_zero_point_change_to_the_top_eV": -0.18, "rev-vdW-DF2_prefactor_over_the_top_at_300_°C_per_s": "1.2e+13", "log10_rate_constant_per_s": {"rev-vdW-DF2": [-0.5, 1.9, 3.7], "r²SCAN+rVV10": [-0.9, 1.6, 3.4], "optB88-vdW": [-0.3, 2.1, 3.8], "RPBE": [0.8, 3.0, 4.6], "range": [1.7, 1.4, 1.2], "range_without_RPBE": [0.6, 0.5, 0.4]}}, "backward": {"rev-vdW-DF2_zero_point_change_to_the_top_eV": -0.05, "rev-vdW-DF2_prefactor_over_the_top_at_300_°C_per_s": "1.4e+14", "log10_rate_constant_per_s": {"rev-vdW-DF2": [-3.4, -0.3, 1.9], "r²SCAN+rVV10": [-5.3, -1.9, 0.6], "optB88-vdW": [-2.4, 0.6, 2.6], "RPBE": [-1.8, 1.1, 3.1], "range": [3.5, 3.0, 2.5], "range_without_RPBE": [2.9, 2.5, 2.0]}}, "from_the_gas": {"about": "Of an ideal gas that is trapped at every collision, and then either leaves or takes this step, on 15 sites a nm².", "collisions_per_site_and_s_at_10_Pa": [5000.0, 4500.0, 4200.0], "log10_chance_per_collision": {"rev-vdW-DF2": [0.0, 0.0, 0.0], "r²SCAN+rVV10": [0.0, 0.0, 0.0], "optB88-vdW": [0.0, 0.0, 0.0], "RPBE": [-0.6, -1.2, -1.5], "range": [0.6, 1.2, 1.5], "range_without_RPBE": [0.0, 0.0, 0.0]}}}, "in_rev-vdW-DF2": {"apart": {"Ni(dmap)2*": "Ni to 1 Ni and 2 Si; O to 1 Si (×2)", "Ni(CH3N(CH3)CH2C(CH3)O)(dmap)*": "Ni to 1 Si; O to 1 Si (×2); N to 1 Ni", "H*": "H to 1 Si"}, "along_the_path": {"before": {"eV_against_the_top_on_the_structures_mesh": -0.44, "parting_C6–H7_Å": 1.12, "bonded": "Ni to 2 Si; O to 1 Si (×2)"}, "top": {"eV_against_the_top_on_the_structures_mesh": 0.0, "parting_C6–H7_Å": 1.61, "bonded": "Ni to 1 Si; H to 1 Si; O to 1 Si"}, "after": {"eV_against_the_top_on_the_structures_mesh": -0.18, "parting_C6–H7_Å": 2.57, "bonded": "Ni to 1 Si; H to 1 Si; O to 1 Si"}}, "at_the_top": {"bonds_to_the_slab_Å": {"Ni1–Si(s)": [2.2], "H7–Si(s)": [1.63], "O27–Si(s)": [1.77]}, "own_bonds_Å": {"C2–C6": 1.51, "Ni1–O8": 1.87, "C6–O8": 1.29, "C6–C9": 1.53, "C9–N12": 1.45, "N12–C13": 1.46, "N12–C17": 1.46, "C21–C25": 1.52, "Ni1–O27": 1.95, "C25–O27": 1.46, "C25–C28": 1.52, "Ni1–N31": 2.1, "C28–N31": 1.47, "N31–C32": 1.48, "N31–C36": 1.47}, "bader_charge_e": -0.94, "bader_charges_e": {"Ni1": 0.45, "C2": 0.01, "C6": 0.75, "O8": -1.1, "C9": 0.34, "N12": -0.96, "C13": 0.33, "C17": 0.31, "C21": 0.01, "C25": 0.43, "O27": -1.27, "C28": 0.32, "N31": -0.95, "C32": 0.29, "C36": 0.32}, "work_function_eV": {"clean": 5.02, "with_it": 3.47}, "wavenumbers_cm-1": "372i 46 54 62 70 77 87 99 119 124 135 149 159 161 178 183 204 208 217 223 237 256 260 266 274 280 296 324 356 378 381 409 422 454 482 490 493 608 619 745 800 812 825 851 877 892 899 916 920 989 1009 1012 1020 1026 1041 1067 1075 1080 1113 1122 1134 1153 1156 1179 1240 1249 1257 1260 1279 1293 1310 1342 1352 1353 1360 1372 1385 1395 1404 1408 1411 1415 1417 1418 1420 1423 1424 1433 1433 1437 1446 1452 1457 1489 2823 2829 2842 2851 2863 2870 2887 2908 2915 2918 2919 2959 2970 2981 2986 2989 2996 3005 3005 3008 3020 3023 3058", "structure_Å": "Ni1 0.00 0.00 2.09; C2 -2.99 -2.74 3.08; H3 -3.00 -3.84 3.08; H4 -3.40 -2.39 4.05; H5 -3.65 -2.37 2.28; C6 -1.60 -2.19 2.91; H7 -1.23 -2.97 1.54; O8 -1.54 -0.95 2.57; C9 -0.58 -2.84 3.85; H10 -0.55 -3.93 3.64; H11 -1.05 -2.74 4.85; N12 0.74 -2.25 3.92; C13 1.36 -2.53 5.22; H14 1.50 -3.62 5.39; H15 0.75 -2.13 6.03; H16 2.36 -2.06 5.26; C17 1.60 -2.75 2.85; H18 2.60 -2.27 2.91; H19 1.16 -2.49 1.87; H20 1.74 -3.85 2.89; C21 3.93 1.00 2.91; H22 4.04 -0.06 3.18; H23 4.34 1.62 3.73; H24 4.54 1.20 2.02; C25 2.48 1.36 2.69; H26 2.41 2.41 2.32; O27 1.84 0.52 1.68; C28 1.68 1.19 3.98; H29 1.90 0.20 4.40; H30 2.01 1.96 4.71; N31 0.23 1.26 3.75; C32 -0.20 2.63 3.39; H33 -1.28 2.63 3.18; H34 0.31 2.97 2.48; H35 0.02 3.34 4.21; C36 -0.50 0.82 4.94; H37 -0.20 -0.20 5.19; H38 -0.31 1.48 5.81; H39 -1.58 0.83 4.72; Si(s) -0.81 -0.22 0.05; Si(s) -0.96 -3.63 0.08; Si(s) 2.47 0.12 0.07"}}, "notes": ["Whatever has over nine atoms other than H is in a wider cell than the rest. Each energy is taken against its own cell's clean slab."], "run_times": ["a search for a fragment's poses with the learned potential PET-MAD (159 atoms): 2,735 s on 16 vCPUs (Intel Xeon).", "a search for a step's saddles with the learned potential PET-MAD (159 atoms): 3,629 s on 16 vCPUs (AMD EPYC).", "rev-vdW-DF2 search for a saddle and its ends in our DFT code, with the learned potential PET-MAD choosing the steps, 2 runs (159 atoms): 2,370 to 6,937 s each on 16 vCPUs (AMD EPYC, Intel Xeon).", "rev-vdW-DF2 relaxation of a slab in our DFT code (120 atoms): 128 s on 16 vCPUs (Intel Xeon).", "rev-vdW-DF2 single point on a slab in our DFT code, with a search for lower electronic states, 2 runs (120 atoms): 95 to 746 s each on 16 vCPUs (Intel Xeon).", "r²SCAN+rVV10 single point on a slab in our DFT code, with a search for lower electronic states, 2 runs (120 to 159 atoms): 395 to 472 s each on 16 vCPUs (AMD EPYC, Intel Xeon).", "optB88-vdW single point on a slab in our DFT code, with a search for lower electronic states, 2 runs (120 to 159 atoms): 93 to 124 s each on 16 vCPUs (AMD EPYC).", "RPBE single point on a slab in our DFT code, with a search for lower electronic states, 2 runs (120 to 159 atoms): 97 to 119 s each on 16 vCPUs (AMD EPYC, Intel Xeon).", "searches for saddles and their ends with a learned potential, and not DFT (159 atoms): 23 s on one shared H100.", "a run of our DFT code that needed more memory (159 atoms): 990 s on 16 vCPUs (AMD EPYC).", "rev-vdW-DF2 single point on a slab in our DFT code, with a search for lower electronic states (159 atoms): 431 s on 32 vCPUs (AMD EPYC).", "rev-vdW-DF2 force constants of an adsorbate by finite differences in our DFT code, 7 runs (159 atoms): 1,374 to 3,044 s each on 16 vCPUs (AMD EPYC, Intel Xeon)."]}